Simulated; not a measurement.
{"formula": "MnZrV2O6", "space_group": "P1", "property": "band gap", "method": {"name": "HSE06, without phonons or spin–orbit coupling", "program": "dft", "known_error": "In our tests on 44 magnetic insulators of 3d metals, HSE06 missed the measured gap, mostly an edge of absorption, by 0.7 eV on average, and was usually too wide."}, "notes": ["HSE06 can hold up moments and open a false gap in a compound that is really a metal, as many with one d electron or a mixed valence are.", "The remaining notes are on the crystal's structure and ground state.", "r²SCAN+U can choose the wrong magnetic order, or give one to a crystal that really has none."], "structure": {"cell": {"a": 5.226, "b": 5.243, "c": 5.515, "alpha": 89.34, "beta": 117.98, "gamma": 119.82}, "sites": [["Mn", "1a", 0, 0, 0], ["Zr", "1a", 0.9984, 0.4945, 0.4847], ["V", "1a", 0.576, 0.2864, 0.8586], ["V", "1a", 0.5754, 0.7887, 0.356], ["O", "1a", 0.069, 0.4101, 0.1448], ["O", "1a", 0.0877, 0.1742, 0.6431], ["O", "1a", 0.4684, 0.8943, 0.6377], ["O", "1a", 0.4918, 0.0703, 0.1499], ["O", "1a", 0.7345, 0.5561, 0.6367], ["O", "1a", 0.7364, 0.6625, 0.1548]], "relaxed_in": "r²SCAN+U (U = 1.7 eV on Mn and 1 eV on V)", "starting_structure": "a calculated one from the Alexandria database"}, "values": {"band_gap_eV": 2.47, "gap_type": "direct", "valence_top_at": "Γ", "conduction_bottom_at": "Γ", "least_direct_gap_eV": 2.47, "sizes_of_the_largest_moments_within_atomic_spheres_μB": {"Mn": 4.16, "V": 1.54}}, "ground_state": {"method": "r²SCAN+U", "program": "dft", "energy_above_hull_meV_per_atom": 82, "band_gap_eV": 1.07, "magnetic_order": "ferrimagnetic"}, "notes_on_the_results": {"notes": ["Both edges belong to the minority spin."]}, "run_times": {"this_property": ["HSE06 single point with band energies (10 atoms, 4×4×4 k-mesh, bands at 2 k-points, spin-polarised): 45 s on 16 vCPUs (AMD EPYC)."]}}